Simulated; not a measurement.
{"material": "Fd-3m MgCu₂(111) on P2₁/c MoO₂(010)", "family": "joints between two conductors", "design": {"substrate": "MoO2", "film": "MgCu2", "fit": 1}, "method": "One abrupt interface between two stoichiometric slabs in vacuum, at 0 K, with the film strained to the substrate. Indices are on the axes of each space group's standard setting. Each crystal was relaxed beforehand in r²SCAN+rVV10 in VASP. The learned potential PET-MAD ranked its faces and endings, and with D3 chose the arrangement, and but for magnetic metals and some other magnets set the film's thinning and inner displacements and each slab's far face, which DFT holds as they are. r²SCAN+rVV10 in our DFT code (PAW, 480 eV, dipole correction) relaxed up to 6 Å on each side of the interface, and the same atoms of each slab alone, for up to three pairs of endings. The values are those of the pair with the highest work of separation less the cost of its two cuts, which is the potential's less what the bare slabs gain in DFT.", "check_against_measurements": {"summary": "The works were compared with published values for 30 pairs. The 6 pairs of solid elements, whose values rest on estimated surface energies, were 0.27 J/m² off (root mean square), but the 24 of a metal on a carbide, nitride or boride, mostly measured as liquid drops and then raised by 28% (the median by which the solid metals' calculated surface energies exceed their liquids' measured surface tensions), were 1.3 J/m² too high on average, and their differences hardly beat predicting none (1.15 against 1.26 J/m²). The work functions of 41 faces, nearly all of elements, were 0.31 eV off, and 0.11 eV too low on average. Works between other compounds, and the distance, are unchecked. About a fifth of the library was added after this comparison: most of its magnets, ordered alloys and semimetals, every crystal of over 24 atoms, and those with Pr, Nd or a noble gas.", "properties": {"work of separation": {"bar": "missed, with an error in a change of 1.18 J/m², against a bar of 0.45 and 1.44 for predicting no change", "least_change_taken_as_resolved": "1.45 J/m²"}, "contact potential": {"bar": "missed, with an error in a change of 0.41 eV, against a bar of 0.30 and 0.82 for predicting no change", "least_change_taken_as_resolved": "0.45 eV"}}}, "warnings": ["MoO₂ is taken to have no magnetic order, and so has no spin here, whether or not r²SCAN would give it a moment.", "Nothing tests how far the two crystals would react in time, or whether this interface could be grown. Other faces, endings or oxygen contents can give very different values."], "substrate": {"formula": "MoO2", "space_group": "P2_1/c", "lattice_lengths_A": [5.534, 4.865, 5.636], "face": "(010)", "cells_in_the_ending": 1, "outer_planes_before_relaxing": "O₂, Mo₂ at 1.1 Å, O₂ at 2.1 Å, O₂ at 2.5 Å", "on_the_relaxed_bare_face": "each element's outermost atom lies at a depth of 0.0 Å for O and 1.3 Å for Mo", "bare_work_function_eV": 6.1}, "film": {"formula": "MgCu2", "space_group": "Fd-3m", "lattice_lengths_A": [6.94, 6.94, 6.94], "face": "(111)", "cells_in_the_ending": 1, "outer_planes_before_relaxing": "Mg, Cu at 0.5 Å, Mg at 1.0 Å, Cu₃ at 2.5 Å", "on_the_relaxed_bare_face": "each element's outermost atom lies at a depth of 0.0 Å for Mg and 0.4 Å for Cu", "note": "The lattice lengths are the unstrained crystal's, and the bare levels the strained film's.", "bare_work_function_eV": 4.05}, "fit": "4 cells of MgCu₂(111) on 3 of MoO₂(010), with [1-10] along [201], in 80.9 Å² and 162 atoms; the film is strained by −0.5% and −2.6% in the plane and +1.2% along its normal", "values": {"work_of_separation_J_per_m2": 2.26, "shortest_distance_across_A": 1.93, "contact_potential_eV": -2.05}, "standard_errors": {}, "definitions": {"work_of_separation_J_per_m2": "The energy to part the interface into two relaxed slabs, with the film still strained.", "shortest_distance_across_A": "The shortest distance between an atom of the substrate and one of the film.", "contact_potential_eV": "The film's work function less the substrate's, on the bare faces that join."}, "search": ["the learned potential PET-MAD, with D3's dispersion, relaxed 48 placings of 3 pairs of endings, and has a work of separation of 2.05 J/m² for this one", "MoO₂ ends, before relaxing and in one cell of its face, in O₂, Mo₂ at 1.1 Å, O₂ at 2.1 Å, O₂ at 2.5 Å", "MgCu₂ ends, before relaxing and in one cell of its face, in Mg, Cu at 0.5 Å, Mg at 1.0 Å, Cu₃ at 2.5 Å"], "other_endings": ["in the same DFT with MgCu₂ ending in Mg, Cu₃ at 1.5 Å, which ranks 0.90 J/m² behind: contact potential −2.91 eV and work of separation 1.43 J/m², with a bare work function of 3.19 eV for MgCu₂ and Mg–O nearest across (its joined cell's furthest atom, of O, moved 1.05 Å)", "in the same DFT with MgCu₂ ending in Cu₃, Mg at 1.5 Å, Cu at 2.0 Å, Mg at 2.5 Å, which ranks 0.92 J/m² behind: contact potential −1.56 eV and work of separation 1.34 J/m², with a bare work function of 4.54 eV for MgCu₂ and Cu–O nearest across (its joined cell's furthest atom, of Mg, moved 0.64 Å)"], "bonding": "shortest distance across 1.93 Å (Mg–O, the film's atom first); contacts within 1.17 times their covalent radii and 0.7 Å of both atoms' shortest: Mg–O 14.8 per nm² at 1.93–2.16 Å, Cu–O 4.9 per nm² at 2.02–2.19 Å, Cu–Mo 2.5 per nm² at 2.71–2.74 Å", "structure": {"cell_A": [[-8.232, 4.871, 0.0], [-8.369, -4.871, 0.0], [0.0, 0.0, 38.4]], "symbols": "O O Mo Mo O O O O Mo Mo O O O O Mo Mo O O O O Mo Mo O O O O Mo Mo O O O O Mo Mo O O O O Mo Mo O O O O Mo Mo O O O O Mo Mo O O O O Mo Mo O O O O Mo Mo O O O O Mo Mo O O O O Mo Mo O O O O Mo Mo O O O O Mo Mo O O Cu Cu Cu Mg Cu Mg Cu Cu Cu Mg Cu Mg Cu Cu Cu Mg Cu Mg Cu Cu Cu Mg Cu Mg Cu Cu Cu Mg Cu Mg Cu Cu Cu Mg Cu Mg Cu Cu Cu Mg Cu Mg Cu Cu Cu Mg Cu Mg Cu Cu Cu Mg Cu Mg Cu Cu Cu Mg Cu Mg Cu Cu Cu Mg Cu Mg Cu Cu Cu Mg Cu Mg", "substrate_atoms": 90, "positions_from_the_learned_potential_A": [[-10.91, 0.01, 7.52], [-11.92, 2.7, 7.81], [-6.16, 1.09, 8.86], [-4.8, -1.11, 8.96], [-7.83, 1.94, 9.73], [-9.24, 4.24, 9.79], [-10.61, 1.83, 10.19], [-3.63, -0.44, 10.26], [-9.01, 1.38, 11.28], [-10.31, 3.48, 11.34], [-7.43, 0.44, 12.22], [-8.68, 3.04, 12.33], [-10.11, 0.59, 12.64], [-11.56, 2.87, 12.73], [-6.2, 1.04, 13.68], [-4.86, -1.04, 13.76], [-7.74, 1.99, 14.67], [-9.21, 4.27, 14.78], [-10.62, 1.83, 15.08], [-3.64, -0.45, 15.19], [-8.98, 1.39, 16.09], [-10.32, 3.47, 16.17], [-7.44, 0.45, 17.13], [-8.72, 3.01, 17.23], [-10.1, 0.62, 17.51], [-11.53, 2.9, 17.69], [-6.22, 1.08, 18.55], [-4.91, -0.97, 18.63], [-7.92, 1.88, 19.55], [-1.11, -0.58, 19.72], [-5.37, 0.01, 7.52], [-6.39, 2.7, 7.81], [-9.0, -3.78, 8.86], [-7.5, 3.77, 8.96], [-10.67, -2.93, 9.73], [-12.08, -0.64, 9.79], [-5.08, 1.83, 10.19], [-14.7, -0.44, 10.26], [-3.47, 1.38, 11.28], [-13.15, -1.39, 11.34], [-1.9, 0.44, 12.22], [-11.52, -1.84, 12.33], [-4.58, 0.59, 12.64], [-6.03, 2.87, 12.73], [-9.04, -3.83, 13.68], [-7.56, 3.83, 13.76], [-10.57, -2.88, 14.68], [-12.04, -0.6, 14.77], [-5.08, 1.82, 15.07], [-14.7, -0.44, 15.18], [-3.45, 1.39, 16.09], [-13.15, -1.4, 16.16], [-1.91, 0.42, 17.14], [-11.54, -1.86, 17.23], [-4.56, 0.64, 17.53], [-6.01, 2.91, 17.64], [-9.05, -3.83, 18.48], [-7.61, 3.8, 18.57], [-10.49, -2.84, 19.66], [-12.22, -0.63, 19.62], [-16.44, 0.01, 7.52], [-9.22, -2.17, 7.81], [-11.7, 1.09, 8.86], [-10.34, -1.11, 8.96], [-5.13, -2.93, 9.73], [-6.54, -0.64, 9.79], [-7.92, -3.04, 10.19], [-9.17, -0.44, 10.26], [-6.31, -3.49, 11.28], [-7.61, -1.39, 11.34], [-12.97, 0.44, 12.22], [-5.98, -1.84, 12.33], [-7.41, -4.29, 12.64], [-8.86, -2.0, 12.73], [-11.74, 1.04, 13.68], [-10.4, -1.04, 13.76], [-5.04, -2.88, 14.68], [-6.5, -0.6, 14.78], [-7.92, -3.03, 15.09], [-9.16, -0.45, 15.19], [-6.28, -3.47, 16.1], [-7.6, -1.38, 16.19], [-12.98, 0.41, 17.11], [-6.0, -1.85, 17.26], [-7.39, -4.27, 17.52], [-8.81, -1.95, 17.71], [-11.78, 1.04, 18.46], [-10.44, -1.01, 18.59], [-13.3, 1.92, 19.6], [-6.54, -0.58, 19.8], [-3.98, 0.18, 30.88], [-6.1, -1.05, 30.88], [-1.94, -1.02, 30.88], [-4.03, -2.26, 29.57], [-5.39, 0.17, 28.94], [-2.62, 0.17, 28.43], [-6.78, 0.17, 26.95], [-4.69, 1.39, 26.95], [-4.72, -1.05, 26.95], [-2.63, 0.16, 25.48], [-4.04, -2.29, 24.97], [-5.41, 0.17, 24.46], [-1.3, 0.17, 23.03], [-3.37, -1.0, 23.06], [-3.31, 1.39, 22.89], [-5.46, 0.16, 21.45], [-2.84, -0.02, 20.84], [-3.94, -2.26, 20.97], [-8.1, 2.61, 30.88], [-10.22, 1.38, 30.88], [-6.06, 1.41, 30.88], [-8.15, 0.18, 29.57], [-9.51, 2.61, 28.94], [-6.74, 2.6, 28.43], [-10.9, 2.6, 26.95], [-8.8, 3.82, 26.95], [-8.84, 1.38, 26.95], [-6.74, 2.61, 25.46], [-8.17, 0.18, 24.93], [-9.52, 2.59, 24.35], [-5.33, 2.63, 22.86], [-7.42, 1.38, 22.91], [-7.43, 3.76, 23.02], [-9.35, 2.59, 20.9], [-6.6, 2.69, 20.85], [-8.25, 0.09, 20.41], [-8.17, -2.26, 30.88], [-10.28, -3.49, 30.88], [-6.13, -3.46, 30.88], [-8.22, -4.69, 29.57], [-9.57, -2.26, 28.94], [-6.81, -2.27, 28.43], [-10.96, -2.27, 26.95], [-8.87, -1.05, 26.95], [-8.9, -3.49, 26.95], [-6.82, -2.27, 25.48], [-8.22, -4.71, 24.97], [-9.6, -2.27, 24.46], [-5.47, -2.28, 23.02], [-7.55, -3.44, 23.04], [-7.49, -1.05, 22.94], [-9.66, -2.26, 21.43], [-6.97, -2.44, 20.84], [-8.16, -4.69, 21.01], [-12.28, 0.18, 30.88], [-14.4, -1.05, 30.88], [-10.25, -1.02, 30.88], [-12.33, -2.26, 29.57], [-13.69, 0.17, 28.94], [-10.92, 0.17, 28.43], [-15.08, 0.17, 26.95], [-12.99, 1.39, 26.95], [-13.02, -1.05, 26.95], [-10.93, 0.17, 25.45], [-12.36, -2.26, 24.92], [-13.7, 0.15, 24.34], [-9.52, 0.19, 22.9], [-11.61, -1.05, 22.91], [-11.61, 1.33, 23.01], [-13.58, 0.15, 20.9], [-10.78, 0.3, 20.88], [-4.03, 2.36, 20.25]], "relaxed_positions_A": [[-10.91, 0.01, 7.52], [-11.92, 2.7, 7.81], [-6.16, 1.09, 8.86], [-4.8, -1.11, 8.96], [-7.83, 1.94, 9.73], [-9.24, 4.24, 9.79], [-10.61, 1.83, 10.19], [-3.63, -0.44, 10.26], [-9.01, 1.38, 11.28], [-10.31, 3.48, 11.34], [-7.43, 0.44, 12.22], [-8.68, 3.04, 12.33], [-10.11, 0.59, 12.64], [-11.56, 2.87, 12.73], [-6.2, 1.04, 13.68], [-4.86, -1.04, 13.76], [-7.75, 1.99, 14.67], [-9.21, 4.27, 14.77], [-10.62, 1.83, 15.09], [-3.64, -0.46, 15.2], [-8.97, 1.4, 16.09], [-10.31, 3.48, 16.18], [-7.43, 0.46, 17.1], [-8.67, 3.02, 17.18], [-10.07, 0.63, 17.55], [-11.51, 2.91, 17.71], [-6.21, 1.07, 18.53], [-4.93, -0.98, 18.61], [-7.9, 1.9, 19.54], [-1.11, -0.61, 19.7], [-5.37, 0.01, 7.52], [-6.39, 2.7, 7.81], [-9.0, -3.78, 8.86], [-7.5, 3.77, 8.96], [-10.67, -2.93, 9.73], [-12.08, -0.64, 9.79], [-5.08, 1.83, 10.19], [-14.7, -0.44, 10.26], [-3.47, 1.38, 11.28], [-13.15, -1.39, 11.34], [-1.9, 0.44, 12.22], [-11.52, -1.84, 12.33], [-4.58, 0.59, 12.64], [-6.03, 2.87, 12.73], [-9.04, -3.83, 13.68], [-7.56, 3.83, 13.76], [-10.58, -2.89, 14.67], [-12.05, -0.61, 14.77], [-5.08, 1.82, 15.09], [-14.7, -0.45, 15.2], [-3.44, 1.39, 16.1], [-13.14, -1.4, 16.17], [-1.91, 0.44, 17.15], [-11.49, -1.85, 17.19], [-4.54, 0.65, 17.57], [-5.97, 2.91, 17.67], [-9.03, -3.81, 18.51], [-7.63, 3.84, 18.57], [-10.54, -2.82, 19.63], [-12.22, -0.61, 19.63], [-16.44, 0.01, 7.52], [-9.22, -2.17, 7.81], [-11.7, 1.09, 8.86], [-10.34, -1.11, 8.96], [-5.13, -2.93, 9.73], [-6.54, -0.64, 9.79], [-7.92, -3.04, 10.19], [-9.17, -0.44, 10.26], [-6.31, -3.49, 11.28], [-7.61, -1.39, 11.34], [-12.97, 0.44, 12.22], [-5.98, -1.84, 12.33], [-7.41, -4.29, 12.64], [-8.86, -2.0, 12.73], [-11.74, 1.04, 13.68], [-10.4, -1.04, 13.76], [-5.05, -2.88, 14.67], [-6.51, -0.6, 14.77], [-7.92, -3.03, 15.1], [-9.17, -0.45, 15.2], [-6.28, -3.47, 16.1], [-7.6, -1.39, 16.19], [-12.98, 0.44, 17.1], [-5.97, -1.84, 17.22], [-7.38, -4.26, 17.55], [-8.78, -1.95, 17.72], [-11.75, 1.05, 18.47], [-10.47, -0.98, 18.58], [-13.33, 1.92, 19.54], [-6.56, -0.56, 19.78], [-4.01, 0.18, 30.93], [-6.13, -1.05, 30.94], [-1.98, -1.02, 30.93], [-4.07, -2.26, 29.62], [-5.42, 0.17, 28.99], [-2.66, 0.17, 28.48], [-6.81, 0.17, 27.0], [-4.72, 1.39, 27.0], [-4.75, -1.05, 27.0], [-2.66, 0.16, 25.52], [-4.07, -2.29, 25.01], [-5.44, 0.17, 24.48], [-1.33, 0.16, 23.05], [-3.4, -1.0, 23.06], [-3.31, 1.4, 22.93], [-5.48, 0.16, 21.46], [-2.86, 0.01, 20.85], [-3.97, -2.26, 20.95], [-8.13, 2.61, 30.93], [-10.25, 1.38, 30.94], [-6.09, 1.41, 30.93], [-8.18, 0.18, 29.62], [-9.54, 2.61, 28.99], [-6.77, 2.6, 28.48], [-10.93, 2.6, 27.0], [-8.83, 3.82, 27.0], [-8.87, 1.38, 27.0], [-6.76, 2.61, 25.5], [-8.19, 0.18, 24.97], [-9.55, 2.58, 24.37], [-5.36, 2.61, 22.9], [-7.44, 1.37, 22.93], [-7.46, 3.75, 23.05], [-9.38, 2.59, 20.88], [-6.62, 2.7, 20.88], [-8.27, 0.11, 20.42], [-8.2, -2.26, 30.93], [-10.32, -3.49, 30.94], [-6.16, -3.46, 30.93], [-8.25, -4.69, 29.62], [-9.61, -2.26, 28.99], [-6.84, -2.27, 28.48], [-11.0, -2.27, 27.0], [-8.9, -1.05, 27.0], [-8.94, -3.49, 27.0], [-6.84, -2.28, 25.52], [-8.25, -4.72, 25.0], [-9.62, -2.27, 24.48], [-5.49, -2.29, 23.03], [-7.58, -3.43, 23.06], [-7.5, -1.05, 22.96], [-9.68, -2.26, 21.42], [-7.0, -2.41, 20.87], [-8.22, -4.69, 21.02], [-12.32, 0.18, 30.93], [-14.43, -1.05, 30.94], [-10.28, -1.02, 30.93], [-12.37, -2.26, 29.62], [-13.72, 0.17, 28.99], [-10.96, 0.17, 28.48], [-15.11, 0.17, 27.0], [-13.02, 1.39, 27.0], [-13.05, -1.05, 27.0], [-10.95, 0.17, 25.5], [-12.39, -2.26, 24.96], [-13.73, 0.15, 24.36], [-9.54, 0.16, 22.95], [-11.63, -1.05, 22.95], [-11.64, 1.33, 23.04], [-13.64, 0.2, 20.82], [-10.8, 0.32, 20.94], [-4.04, 2.39, 20.28]], "largest_force_eV_per_A": 0.043}, "run_times": ["structure search with the learned potential PET-MAD and D3 (162 atoms): 563 s on 16 vCPUs (AMD EPYC).", "r²SCAN+rVV10 relaxation of a slab in our DFT code, 7 runs (72 to 162 atoms): 36 to 1,190 s each on 16 vCPUs (AMD EPYC, Intel Xeon).", "r²SCAN+rVV10 single point of a slab in our DFT code, 7 runs (72 to 162 atoms): 60 to 1,679 s each on 16 vCPUs (Intel Xeon)."]}